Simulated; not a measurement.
{"formula": "Sr2AgAuO4", "space_group": "C2/m", "property": "lattice thermal conductivity", "of": {"temperature_K": 300}, "method": {"name": "the phonons' Boltzmann equation with three-phonon, four-phonon and isotope scattering, and wave-like tunnelling between branches, on forces from r²SCAN", "program": "The DFT code, phono3py 4.13 and FourPhonon 1.3, with our own scripts for the force constants", "known_error": "In our test of r²SCAN near 300 K on 44 crystals that are bonded in three dimensions, it lay typically 13% above single crystals' measured values and 50% above polycrystals', and one in ten was off by a factor of 2."}, "notes": ["The crystal is taken as perfectly ordered, and any mixing of its elements on one kind of site, as in a solid solution, would usually lower the conductivity, and greatly if their masses differ widely.", "The conductivity is a mean over directions, for the perfect lattice as it is at 0 K, whether or not that survives to this temperature.", "The force constants were fitted to the forces in 178 randomly displaced supercells, with Born charges found by perturbation theory with r²SCAN.", "The strongest bonds set the cubic forces' share, which says little of a loosely held atom.", "The carriers' medians are weighted by the heat that each mode carries, and that of the free path needn't be the product of the other two. These medians follow whichever modes still carry the heat, so more scattering can raise them.", "Branches are counted from the lowest at each wavevector.", "The phonons' mesh has 1,666 wavevectors, and a listed mode's share of the heat is that of all its equivalent wavevectors together. The modes nearest Γ also stand for the longer waves that the mesh misses, so their shares, and those of the lowest frequencies, depend on the mesh.", "Tunnelling between branches is in the conductivity, and is left out of the shares of the heat and of the medians.", "Wavevectors q are in the reciprocal axes of the conventional cell.", "The values leave out spin–orbit coupling.", "The remaining notes are on the crystal's structure and ground state.", "r²SCAN puts Cu's and Ag's filled d levels too high, so such a compound's gap is typically 0.8 to 1.5 eV too narrow, and can close."], "structure": {"cell": {"a": 7.261, "b": 9.529, "c": 3.612, "beta": 91.42}, "sites": [["Ag", "2a", 0, 0, 0], ["Sr", "4f", 0.25, 0.25, 0.5], ["Au", "2b", 0, 0.5, 0], ["O", "4g", 0, 0.2855, 0], ["O", "4i", 0.2509, 0, 0.73]], "relaxed_in": "r²SCAN", "starting_structure": "a calculated one, made by putting other elements into a structure from the Materials Project or the Crystallography Open Database and relaxing it with the learned potential PET-OMat"}, "values": {"conductivity_W_per_m_K": 6.0, "conductivity_by_axis_W_per_m_K": {"a": 7.5, "b": 5.4, "c": 5.0}, "isotopically_pure_conductivity_W_per_m_K": 6.0, "conductivity_in_100_nm_grains_W_per_m_K": 4.2, "conductivity_by_axis_within_one_100_nm_grain_W_per_m_K": {"a": 5.5, "b": 3.5, "c": 3.5}, "frequency_below_which_heat_is_carried_in_100_nm_grains_cm-1": {"50%": 74, "90%": 285}, "percent_of_heat_by_the_lowest_three_branches_in_100_nm_grains": 52, "lattice_thermal_diffusivity_mm2_per_s": 2.6, "isochoric_heat_capacity_MJ_per_m3_K": 2.27, "heat_carriers": {"median_free_path_nm": 23, "median_speed_km_per_s": 2.0, "median_lifetime_ps": 13, "percent_of_heat_capacity_that_carries_half_the_heat": 2.2}, "frequency_below_which_heat_is_carried_cm-1": {"50%": 54, "90%": 160}, "percent_of_heat_by_frequency_cm-1": {"0 to 50": 46, "50 to 100": 29, "100 to 150": 13, "150 to 200": 4, "200 to 250": 0, "250 to 300": 0, "300 to 350": 2, "over 350": 5}, "percent_of_heat_by_branch": {"1": 20, "2": 22, "3": 23, "4": 4, "5": 4, "6": 3, "7 to 24": 25}, "modes_that_carry_the_most_heat": [{"branch": 3, "at": "q = (0, 0, 1/17)", "equivalent_wavevectors": 2, "frequency_cm-1": 22, "speed_km_per_s": 3.9, "lifetime_ps": 120, "percent_of_heat": 2.2}, {"branch": 3, "at": "q = (1/7, 1/7, 0)", "equivalent_wavevectors": 4, "frequency_cm-1": 38, "speed_km_per_s": 4.4, "lifetime_ps": 46, "percent_of_heat": 2.1}, {"branch": 2, "at": "q = (0, 1/7, 0)", "equivalent_wavevectors": 2, "frequency_cm-1": 12, "speed_km_per_s": 2.4, "lifetime_ps": 280, "percent_of_heat": 1.7}, {"branch": 3, "at": "q = (1/7, 0, 0)", "equivalent_wavevectors": 2, "frequency_cm-1": 29, "speed_km_per_s": 4.3, "lifetime_ps": 59, "percent_of_heat": 1.7}, {"branch": 3, "at": "q = (0, 1/7, 1/17)", "equivalent_wavevectors": 4, "frequency_cm-1": 30, "speed_km_per_s": 4.1, "lifetime_ps": 48, "percent_of_heat": 1.6}, {"branch": 1, "at": "q = (1/7, 0, 0)", "equivalent_wavevectors": 2, "frequency_cm-1": 15, "speed_km_per_s": 2.3, "lifetime_ps": 170, "percent_of_heat": 1.4}, {"branch": 3, "at": "q = (0, 1/7, 0)", "equivalent_wavevectors": 2, "frequency_cm-1": 24, "speed_km_per_s": 4.7, "lifetime_ps": 54, "percent_of_heat": 1.3}, {"branch": 1, "at": "q = (0, 0, 1/17)", "equivalent_wavevectors": 2, "frequency_cm-1": 10, "speed_km_per_s": 1.9, "lifetime_ps": 230, "percent_of_heat": 1.0}], "heat_capacity_weighted_anharmonic_linewidth_percent_of_frequency": 2.2, "cubic_forces_at_classical_thermal_displacements_percent_of_harmonic": 21, "four_phonon_percent_of_heat_carrying_phonons_scattering": 8, "tunnelling_percent_of_conductivity": 3}, "ground_state": {"method": "r²SCAN", "program": "dft", "energy_above_hull_meV_per_atom": 22, "magnetic_order": "none"}, "notes_on_the_results": {"notes": ["The conductivity would be 10% higher without four-phonon scattering, and 1% lower in the relaxation-time approximation.", "Our own correction for the longest sound waves, which phono3py's mesh samples poorly, gives 9% of the conductivity.", "The grains' walls are taken to scatter every phonon. The conductivity in grains includes 0.19 W/(m K) of tunnelling, which was calculated again with the walls' scattering added to the modes' widths. The values by axis within one grain include tunnelling.", "Tunnelling isn't calculated again for the mean values without four-phonon scattering and with one isotope of each element, but is held at 0.18 W/(m K).", "By the fitted force constants, the lowest optical mode at Γ is 67 cm⁻¹, with 67% of its kinetic energy on Sr and 16% on Ag; and the lowest mode of the waves that double the cell, at q = (1, 0, 1/2), is 45 cm⁻¹, moving the atoms mostly along c, with 67% of its kinetic energy on Ag, 16% on Au and 12% on Sr. A mode can be low because its atoms are heavy, so these shares needn't show which atom is held most loosely.", "A separate calculation of its harmonic spectrum, by frozen waves, found no imaginary mode at its own wavevectors."]}, "run_times": {"this_property": ["Drawing of randomly displaced supercells: 2 s on 4 vCPUs (AMD EPYC).", "r²SCAN single point, 104 runs: from 15 s (24 atoms, 15 k-points) to 35 s (40 atoms, 10 k-points) on 4 vCPUs (AMD EPYC), summing to 40 min.", "r²SCAN single point, 78 runs: from 8 s (40 atoms, 12 k-points) to 23 s (40 atoms, 32 k-points) on 16 vCPUs (AMD EPYC), summing to 15 min.", "r²SCAN DFPT permittivity and Born charges with their ground state (8 atoms, 120 k-points, further k-points of its own for the field's response): 23 s on 16 vCPUs (AMD EPYC).", "phono3py and FourPhonon, phonon Boltzmann transport with three-phonon scattering and randomly sampled four-phonon processes, after a fit of force constants to given forces (8 atoms, 1,666 three-phonon q-points): 7.9 min on 16 vCPUs (Intel Xeon).", "Together these used 9.0 vCPU-hours."]}}